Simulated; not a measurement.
{"formula": "Li4Co3MnO8", "space_group": "P-1", "property": "effective masses", "method": {"name": "r²SCAN+U without spin–orbit coupling or phonons, as the bare bands' conductivity masses, averaged over each edge's carriers at 300 K", "program": "The DFT code and BoltzTraP2 26.3.1", "known_error": "We have no test on magnets, whose masses depend strongly on the functional and the U."}, "notes": ["A carrier's mass is the harmonic mean over directions.", "The distance to the next band is the least at one k-point, among the states within 0.1 eV of the edge.", "The moments are held in their order, which a real crystal may have lost at 300 K. Another order, even of nearly the same energy, can halve or double a heavy mass.", "Values are capped at 50 mₑ. A heavier mass is only rough, and the interpolation's noise can make it far too light.", "The calculated cell is nearly 8 copies of a smaller one. That folds the bands, so the next band can be the same one, brought from another wavevector.", "These masses can depend strongly on the U, and with the same U two codes differed by a quarter in one of our tests. Real carriers in such a crystal may hop as small polarons, which are left out.", "The remaining notes are on the crystal's structure and ground state.", "In our tests on oxides, the gap in r²SCAN with a U missed measured ones by 0.5 eV on average, and was about as often too wide as too narrow.", "r²SCAN+U can choose the wrong magnetic order, or give one to a crystal that really has none."], "caution": "Some of these results are doubtful; see the notes after them.", "structure": {"cell": {"a": 2.849, "b": 4.904, "c": 9.588, "alpha": 79.77, "beta": 88.59, "gamma": 88.79}, "sites": [["Li", "2i", -0.0148, 0.2471, 0.2486], ["Li", "2i", 0.4819, 0.7493, 0.2432], ["Co", "1a", 0, 0, 0], ["Co", "1e", 0.5, 0.5, 0], ["Co", "1f", 0.5, 0, 0.5], ["Mn", "1g", 0, 0.5, 0.5], ["O", "2i", -0.0108, 0.6295, 0.1074], ["O", "2i", 0.0113, 0.8769, 0.3894], ["O", "2i", 0.4534, 0.3612, 0.3804], ["O", "2i", 0.5096, 0.8714, 0.8927]], "relaxed_in": "r²SCAN+U (U = 2.3 eV on Co and 1.7 eV on Mn)", "starting_structure": "a calculated one from the Materials Project"}, "values": {"electron_mass_mₑ": 2.7, "electron_masses_by_direction_mₑ": {"at 2° from [1−10]": 1.3, "at 29° from a": 3.4, "at 6° from the normal to the ab plane": 14}, "electron_density_of_states_mass_mₑ": 3.1, "effective_density_of_conduction_states_at_300_K_per_cm3": 1.3e+20, "distance_to_the_next_conduction_band_of_its_spin_eV": 0.15, "hole_mass_mₑ": 2.9, "hole_masses_by_direction_mₑ": {"at 8° from [110]": 1.1, "at 22° from [1−10]": 8.1, "normal to the ab plane": "over 50"}, "hole_density_of_states_mass_mₑ": 5.3, "effective_density_of_valence_states_at_300_K_per_cm3": 3.1e+20, "distance_to_the_next_valence_band_of_its_spin_eV": 1.22}, "ground_state": {"method": "r²SCAN+U", "program": "dft", "energy_above_hull_meV_per_atom": 35, "magnetic_order": "antiferromagnetic"}, "notes_on_the_results": {"notes": ["Holes: 1.11 mₑ at 8° from [110], 8.14 at 22° from [1−10] and 1400 normal to the ab plane, with a harmonic mean of 2.94. Their density-of-states mass, with all bands and valleys, is 5.29 mₑ. At the edge's own wavevector, the next band of its spin lies 1.50 eV lower. Among the states within 0.1 eV of the edge, that vertical distance falls to about 1.22 eV.", "The gap of these bands, 1.31 eV, is well under HSE06's, 2.82, but HSE06 can overstate the gaps of such compounds, so either may be the nearer."]}, "run_times": {"this_property": ["r²SCAN+U single point with band energies, 5 runs (32 atoms, 168 k-points, spin-polarised): from 2.9 min (bands at 114 k-points) to 7.7 min (bands at 320 k-points) on 16 vCPUs (Intel Xeon), summing to 24 min.", "BoltzTraP2, band interpolation and Boltzmann transport (32 atoms, 12 bands, 639 irreducible k-points): 17 s on 4 vCPUs (Intel Xeon).", "Together these used 6.5 vCPU-hours."]}}